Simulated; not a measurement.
{"formula": "ZrTa2Se6", "space_group": "C2/m", "property": "relaxed structure and formation energy", "method": {"name": "r²SCAN+rVV10", "program": "dft", "known_error": "On layered crystals in our tests, it missed measured formation enthalpies by 0.08 eV per atom and volumes by 1.9% on average. Its competing phases and elements may have used any of our builds. Put on one zero, their energies agreed within 0.13 meV per atom in nine of ten, but about one magnetic run in fifty ended in another state."}, "notes": ["A learned potential took the relaxation's first steps, and DFT finished it. No distortion of lower symmetry was looked for, except any that an order of spins or orbitals brings, so the crystal may be unstable against one.", "The values with spin–orbit coupling rest on a further run, with no atom moved. All the others leave it out.", "The hull is built from a list of measured and predicted phases of these elements, in the same method. Most of those were relaxed by a learned potential and then loosely by DFT, which in a few left the potential's cell as it was.", "In our tests the cohesive energies of 22 transition metals missed by 0.4 eV per atom on average, and a compound carries its elements' errors in proportion.", "The states at the Fermi level are averaged over about 0.1 eV.", "A label such as Se1 counts that element's sites, in the structure's order.", "The formation energy is relative to ω-Zr (lower in r²SCAN+rVV10 than its usual form), bcc Ta and trigonal Se.", "Our list of phases has no other structure of this formula, so none was compared."], "structure": {"cell": {"a": 13.99, "b": 3.573, "c": 8.804, "beta": 108.79}, "sites": [["Zr", "2a", 0, 0, 0], ["Ta", "4i", 0.33, 0, 0.6612], ["Se", "4i", 0.0305, 0, 0.3168], ["Se", "4i", 0.3088, 0, 0.3584], ["Se", "4i", 0.3534, 0, 0.9674]], "relaxed_in": "r²SCAN+rVV10", "before_relaxation": {"source": "a calculated one, made by putting other elements into a structure from the Materials Project or the Crystallography Open Database and relaxing it with the learned potential PET-OMat", "space_group": "C2/m", "cell": {"a": 15.246, "b": 3.586, "c": 9.28, "beta": 113.78}, "sites": [["Zr", "2a", 0, 0, 0], ["Ta", "4i", 0.331, 0, 0.6626], ["Se", "4i", 0.0378, 0, 0.3103], ["Se", "4i", 0.3002, 0, 0.3647], ["Se", "4i", 0.3614, 0, 0.9613]]}}, "values": {"formation_energy_eV_per_atom": -1.108, "energy_above_hull_meV_per_atom": 41, "cohesive_energy_eV_per_atom": 5.43, "band_gap_eV": 0.0, "states_at_fermi_level_per_eV_per_atom": 0.47, "unenhanced_sommerfeld_coefficient_mJ_per_K2_per_mol_of_atoms": 1.11, "density_g_per_cm3": 7.39, "volume_Å3_per_atom": 23.14, "magnetic_order": "none", "formation_energy_with_spin_orbit_eV_per_atom": -1.106, "band_gap_with_spin_orbit_eV": 0.0, "states_at_fermi_level_with_spin_orbit_per_eV_per_atom": 0.48, "dimensions_of_bonding": 2, "is_polar": false, "nearest_neighbours_Å": {"Ta–Se": 2.59, "Zr–Se": 2.66}, "neighbours": {"Zr": "6 Se (4 at 2.66 and 2 at 2.68 Å) and 2 Zr at 3.57 Å [ZrSe₆ octahedron, angles 84 to 96°]", "Ta": "6 Se (1 at 2.59, 2 at 2.60 and 3 at 2.61 Å) and 4 Ta (2 at 3.49 and 2 at 3.57 Å) [TaSe₆ octahedron, angles 85 to 96°]", "Se1": "2 Ta at 2.61 Å and 1 Zr at 2.68 Å", "Se2": "3 Ta (1 at 2.59 and 2 at 2.60 Å)", "Se3": "1 Ta at 2.61 Å and 2 Zr at 2.66 Å"}, "shortest_distances_of_other_pairs_Å": {"Zr–Ta": 3.63}, "lowest_mixture_of_other_formulas": [{"formula": "TaSe2", "space_group": "P6_3/mmc", "share_of_atoms": 0.667, "formation_energy_eV_per_atom": -0.938, "structure_is_from": "the Materials Project"}, {"formula": "ZrSe2", "space_group": "P-3m1", "share_of_atoms": 0.333, "formation_energy_eV_per_atom": -1.57, "structure_is_from": "the Materials Project"}], "energy_above_that_mixture_meV_per_atom": 41}, "notes_on_the_results": {"notes": ["Through its 6 Se, Zr shares edges with 2 Zr and 4 Ta. Through its 6 Se, Ta shares edges with 2 Zr and 4 Ta.", "The strongest bonds, judged by their lengths, form layers, and the shortest contact between those is Se–Se at 3.59 Å.", "No lower state came from starting with parallel or opposed spins."]}, "run_times": {"relaxation_and_ground_state": ["The learned potential PET-MAD, first guess at the structure, which DFT may not use (9 atoms): 14 s on 4 vCPUs (AMD EPYC).", "r²SCAN+rVV10 single point, 4 runs (9 atoms): from 7 s (192 k-points, light settings) to 19 s (60 k-points, spin-polarised) on 4 vCPUs (AMD EPYC), summing to 51 s.", "r²SCAN+rVV10 single point, 8 runs (spin-polarised, light settings): from 8 s (9 atoms, 144 k-points) to 34 s (18 atoms, 96 k-points) on 16 vCPUs (AMD EPYC), summing to 2.2 min.", "r²SCAN+rVV10 relaxation, 2 runs (9 atoms): 19 s (180 k-points, 8 steps) and 20 s (480 k-points, 4 steps) on 16 vCPUs (AMD EPYC).", "r²SCAN+rVV10 single point with band energies (9 atoms, 225 k-points, bands at 282 k-points): 14 s on 16 vCPUs (AMD EPYC).", "r²SCAN+rVV10 single point with density of states (9 atoms, 108 k-points, 864-point k-mesh for the density of states): 8 s on 16 vCPUs (AMD EPYC).", "r²SCAN+rVV10+SOC single point with density of states (9 atoms, 108 k-points, 864-point k-mesh for the density of states): 36 s on 16 vCPUs (AMD EPYC).", "Together these used 66 vCPU-minutes."]}}